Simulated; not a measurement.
{"formula": "ThIrIn5", "space_group": "P4/mmm", "property": "Bader charges", "method": {"name": "r²SCAN, with Bader's analysis of the density", "program": "our DFT code", "known_error": "In our tests on over 100 crystals, our DFT code's and VASP's mean charges of an element differed by 0.01 e in the median, and by about 0.3 e at most, in perchlorates, where our DFT code's match a calculation with all the electrons."}, "notes": ["Sites are numbered by element in the order of the structure's list, and are given only where an element's atoms differ by 0.05 e or more.", "A Bader charge is not an oxidation state: in a salt it's usually smaller, and in an alloy it also counts how the atoms share the space.", "Our own script averages the atoms' charges, and gives any maximum of the density on a bond between two like atoms of a non-metal or metalloid to those atoms.", "Electrons between the atoms, as in an electride, count as an atom's unless the density has a maximum there.", "The values leave out spin–orbit coupling."], "values": {"mean_charges_e": {"Th": 1.44, "Ir": -1.37, "In": -0.01}, "charges_of_unlike_sites_e": {"In1": -0.47, "In2": 0.1}, "mean_basin_volumes_Å3": {"Th": 24.5, "Ir": 24.9, "In": 23.6}}, "structure": {"cell": {"a": 4.712, "c": 7.53}, "sites": [["Th", "1a", 0, 0, 0], ["Ir", "1b", 0, 0, 0.5], ["In", "1c", 0.5, 0.5, 0], ["In", "4i", 0, 0.5, 0.3055]], "relaxed_in": "r²SCAN", "starting_structure": "a calculated one from the Alexandria database"}, "ground_state": {"method": "r²SCAN", "program": "our DFT code", "energy_above_hull_meV_per_atom": 0, "magnetic_order": "none"}, "run_times": {"this_property": ["Our DFT code, r²SCAN single point with Bader charges (7 atoms, 512 k-points): 23 s on 4 vCPUs (Intel Xeon)."]}}